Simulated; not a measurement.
{"property": "XPS core-level shifts at a defect", "host": "bixbyite Sc₂O₃", "formula": "Sc2O3", "space_group": "Ia-3", "defect": "Mg on a site of Sc next to a vacancy of O", "symbol": "Mg_Sc–v_O(+1)", "charge": 1, "series": ["Core-level shifts of Mg in bixbyite Sc₂O₃", "Core-level shifts of the host's atoms around a guest on a site of Sc next to a vacancy of O in bixbyite Sc₂O₃"], "method": "Every value is calculated by DFT, and not measured, in the plane-wave PAW program VASP 6.6.1. The cell has 160 sites, on a lattice from r²SCAN in our DFT code, with one mean-value k-point, a cutoff of 410 eV and the PAW files Mg_GW, O and Sc_sv. The start is the lowest state of this charge in an earlier search of many sites, shapes and spins, in r²SCAN and HSE06. Its relaxation is in the meta-GGA r²SCAN, as a closed shell. That state's bonds, charges and core levels are used to choose at most three atoms, within 5.5 Å of the defect. On that structure, r²SCAN, the screened hybrid HSE06 and the GGA PBEsol give each one's binding energy as the difference of two total energies (ΔSCF), without and with a whole core hole. Its electron leaves the cell, the valence electrons relax, and the atoms and the other core electrons are held. The hole has no spin, and there is no spin–orbit coupling. Such an energy holds a constant of the PAW file, so only its shift is given, from a reference in the same supercell. Our own code aligns each cell with the perfect one by its far atoms' core levels, and takes out the potential of a charged defect's images, as Kumagai and Oba's point charges (Phys. Rev. B 89, 195205) in the crystal's calculated static permittivity. Bader charges are from critic2, with the smooth valence density summed in the whole density's basins, so they can differ from all-electron ones. The warm-ups start from neutral atoms' density, which in a charged cell draws a harmless warning from VASP's mixer (BRMIX).", "definitions": "A positive shift is to a higher binding energy. It's that between two peaks of one sample, with one Fermi level, in the limit of few defects. A defect that moves the Fermi level also moves all the peaks together, which isn't counted. A charged defect's own potential is counted, with no screening by free carriers or by a nearby defect of the other sign. The initial-state part is from the Kohn–Sham core level in the ground state, and the screening part is the rest, which is negative where the electrons screen the hole better than at the reference. The final state is the one that an SCF with a closed shell reached, and there are no satellites, widths or intensities. Few atoms lie beside a dilute defect, so a shift doesn't show that its peak could be seen. A small v is a vacancy.", "lab_check": "This method missed its lab check, whose mark was a mean miss of 25%. On 36 shifts of a host's atom with one or two known bonds changed, r²SCAN's mean miss was 0.63 eV, or 56% of the measured shifts' mean size (59% in HSE06 and 52% in PBEsol). Of the 34 that were measured at 0.3 eV or more, it gave 33 the right sign and 1 almost no shift, but it gave the smaller shift of Si–H in silicon the wrong sign. All are lines of O, C, Si, Ge or As, so no metal's line was checked, and none was measured at a lone defect in a bulk crystal. They are of the same bond at a surface, at an interface or in a film, where its strain, screening and charge differ. Our shift was too large in 13 of the 14 where our defect was charged (mostly O–H), and too small in 15 of the 22 where it was neutral. On 6 shifts between two forms of a guest, mostly in heavily doped or implanted samples, r²SCAN's mean miss was 2.55 eV (89%), with every sign right. Most of that miss is from two shifts in SiO₂ between forms of opposite charge, which it made about 2.5 times too large.", "known_error": "In our tests in r²SCAN, a cell about twice as large moved 35 shifts at 16 charged defects by a mean 0.02 eV (1.5% of their mean size) and at most 0.08, and 12 shifts at 6 neutral ones by a mean 0.04 eV (6%) and at most 0.15, at a deep defect in silicon. A cutoff of 600 eV with harder PAW files for the light elements moved 20 shifts by a mean 0.01 eV (0.7%). Like atoms' core levels in the perfect cells differ by up to 0.04 eV, and mostly by under 0.01, so a shift of under 0.1 eV means little. Searching 61 defects again, with three times the random moves, found a lower state at 7 of their 183 stable charges (4%).", "notes": ["In our test on one pair of gas molecules, the frozen core of this PAW file for Mg made the Mg 2p shift 13% larger than all-electron ΔSCF's in PySCF."], "lines": [{"line": "Mg 2p", "atom": "Mg1", "which": "the defect's own Mg", "neighbours_in_r²SCAN": "5 O at 2.00 to 2.11 Å", "Bader_charge_in_r²SCAN_e": 1.68, "against": "the line of Mg_Sc(-1) in the same crystal", "shift_eV": {"r²SCAN": 0.41, "HSE06": 0.46, "PBEsol": 0.41}, "agreement_between_methods": "The three methods agree on the sign. They span 0.05 eV, or 12% of their mean size.", "parts_in_r²SCAN_eV": {"initial_state": 0.44, "screening": -0.03}, "alignment_and_images_included_in_r²SCAN_eV": 0.37, "reference_sites_in_r²SCAN": [{"neighbours": "6 O at 2.13 Å", "Bader_charge_e": 1.69}]}, {"line": "O 1s", "atom": "O5", "which": "the O whose bonds the defect changes most, or one of several such, which is on or near a site of its own, 2.1 Å from the nearest part of the defect", "neighbours_in_r²SCAN": "3 Sc at 2.06 to 2.14 Å and 1 Mg at 2.11 Å", "Bader_charge_in_r²SCAN_e": -1.44, "against": "the line of O in the perfect crystal", "shift_eV": {"r²SCAN": 0.18, "HSE06": 0.18, "PBEsol": 0.16}, "agreement_between_methods": "The three methods agree on the sign. They span 0.02 eV, or 12% of their mean size.", "parts_in_r²SCAN_eV": {"initial_state": 0.15, "screening": 0.03}, "alignment_and_images_included_in_r²SCAN_eV": 0.14, "reference_sites_in_r²SCAN": [{"neighbours": "4 Sc at 2.08 to 2.16 Å", "Bader_charge_e": -1.38}]}, {"line": "Sc 2p", "atom": "Sc8", "which": "the Sc whose bonds the defect changes most, or one of several such, which is on or near a site of its own, 2.3 Å from the nearest part of the defect", "neighbours_in_r²SCAN": "5 O at 1.97 to 2.10 Å", "Bader_charge_in_r²SCAN_e": 2.03, "against": "the line of Sc on the same kind of site in the perfect crystal", "shift_eV": {"r²SCAN": 0.17, "HSE06": 0.2, "PBEsol": 0.16}, "shift_from_the_mean_line_of_all_its_sites_eV": {"r²SCAN": 0.25, "HSE06": 0.29, "PBEsol": 0.23}, "agreement_between_methods": "The three methods agree on the sign. They span 0.04 eV, or 23% of their mean size.", "parts_in_r²SCAN_eV": {"initial_state": 0.22, "screening": -0.05}, "alignment_and_images_included_in_r²SCAN_eV": 0.13, "reference_sites_in_r²SCAN": [{"is_this_atom's": true, "share": 0.25, "neighbours": "6 O at 2.12 Å", "Bader_charge_e": 2.08, "shift_from_the_mean_eV": 0.07}, {"share": 0.75, "neighbours": "6 O at 2.08 to 2.16 Å", "Bader_charge_e": 2.07, "shift_from_the_mean_eV": -0.02}]}], "structure_in_r²SCAN": {"shape": "One Mg lies 0.31 Å from a 6-fold site of Sc, with 5 O at 2.00 to 2.11 Å. A 4-fold site of O is empty, 2.43 Å from the Mg. The site of Sc that holds Mg is of kind 2 of 2, which has 6 O at 2.08 to 2.16 Å in the perfect crystal.", "largest_force_eV_per_Å": 0.02, "triplet_above_the_closed_shell_at_this_structure_and_k_point_eV": 3.97, "nearest_and_most_shifted_atoms": {"columns": "atom, x, y and z (Å from the defect's middle), Bader charge (e), and initial-state shift (eV; Mg 2p, O 1s and Sc 2p) from its own site in the perfect crystal, or for one of the defect's own atoms from its reference", "rows": ["Mg1 0.419 -0.739 -0.868 +1.68 +0.44", "O2 -0.445 -1.894 -2.252 -1.41 -0.13", "O3 1.847 0.381 -1.727 -1.41 -0.15", "O4 1.816 -1.493 0.381 -1.42 -0.08", "O5 -0.849 -1.758 0.479 -1.44 +0.15", "O6 -0.812 0.780 -1.672 -1.44 +0.13", "Sc7 0.759 2.404 1.900 +2.01 +0.21", "Sc8 -1.963 -0.700 1.854 +2.03 +0.22", "Sc9 -1.922 1.951 -0.439 +2.03 +0.10", "O10 -0.507 3.191 0.407 -1.41 +0.55", "O11 -3.020 0.404 0.421 -1.40 +0.41", "O12 1.581 0.738 2.639 -1.40 +0.58", "Sc13 -1.801 -0.558 -3.081 +2.08 +0.15", "Sc14 -1.791 -2.975 -1.006 +2.08 +0.24", "Sc15 0.656 1.535 -3.063 +2.08 +0.17", "O16 -0.857 2.969 3.096 -1.39 +0.29", "Sc17 -1.836 4.348 1.804 +2.08 +0.43", "Sc18 1.005 4.343 -0.661 +2.07 +0.35", "O19 1.841 3.460 3.213 -1.35 +0.52", "O20 -2.786 2.981 -1.865 -1.36 +0.46", "O21 -3.251 -1.867 2.773 -1.35 +0.55"]}, "references": {"Mg_Sc(-1)": "One Mg lies on a 6-fold site of Sc, with 6 O at 2.13 Å. The site of Sc that holds Mg is of kind 1 of 2, which has 6 O at 2.12 Å in the perfect crystal."}, "primitive_cell_Å": ["4.9169 4.9169 4.9169", "4.9169 -4.9169 -4.9169", "-4.9169 4.9169 -4.9169"], "supercell_matrix": [[1, 2, 1], [-2, -1, -1], [-1, 0, 1]], "nearest_image_Å": 13.9}, "run_times": ["r²SCAN relaxation in VASP, with core levels and a triplet's single point, 2 runs (159 to 160 atoms): 729 to 1,576 s each on 16 vCPUs (Intel Xeon).", "r²SCAN relaxation of the perfect cell in VASP, with core levels (160 atoms): 527 s on 16 vCPUs (AMD EPYC).", "r²SCAN single point in VASP, and its Bader charges in critic2, 3 runs (159 to 160 atoms): 210 to 334 s each on 16 vCPUs (AMD EPYC, Intel Xeon).", "r²SCAN single points without a core hole and with each, in VASP, from a semilocal warm-up, 4 runs (159 to 160 atoms): 602 to 1,516 s each on 16 vCPUs (AMD EPYC).", "HSE06 single point without a core hole, in VASP, from a semilocal warm-up, 3 runs (159 to 160 atoms): 1,832 to 2,644 s each on 16 vCPUs (AMD EPYC, Intel Xeon).", "HSE06 single point with a core hole, in VASP, from a semilocal warm-up, 7 runs (159 to 160 atoms): 1,521 to 2,953 s each on 16 vCPUs (AMD EPYC, Intel Xeon).", "PBEsol single points without a core hole and with each, in VASP, from a semilocal warm-up, 4 runs (159 to 160 atoms): 297 to 1,729 s each on 16 vCPUs (AMD EPYC, Intel Xeon).", "PBEsol single point without a core hole, in VASP, from a semilocal warm-up (160 atoms): 157 s on 16 vCPUs (AMD EPYC)."]}